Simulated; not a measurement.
{"material": "A free film of tetragonal (P4₂/nmc) Hf0.5Zr0.5O2 with (101) faces, 5 layers of cations thick, at its crystal's own lattice, with 1 × (HCl taken up) on each face of the cell", "series": ["A free film of tetragonal (P4₂/nmc) Hf0.5Zr0.5O2 with (101) faces, 5 layers of cations thick, at its crystal's own lattice, with both faces ended alike. What changes is the ending.", "A free film of a compound in the phase tetragonal (P4₂/nmc) with (101) faces, 5 layers of cations thick, at its crystal's own lattice, with 1 × (HCl taken up) on each face of the cell. What changes is the compound.", "A free film of Hf0.5Zr0.5O2 with faces that come from the fluorite cube's {111}, 5 layers of cations thick, at its crystal's own lattice, with 1 × (HCl taken up) on each face of the cell. What changes is the phase and its face.", "A free film of tetragonal (P4₂/nmc) Hf0.5Zr0.5O2 with (101) faces, 5 layers of cations thick, at its crystal's own lattice, with n × (HCl taken up) on each face of the cell. What changes is the number n."], "method": "Plane-wave PAW DFT in VASP 6.6.1, with static nuclei and a 600 eV cutoff, on a neutral periodic film of Hf10Zr10O40Cl2H2 with 14 Å of vacuum and a dipole correction. It was cut from the crystal's r²SCAN+rVV10 structure (indexed on a cell of 3.580, 3.580 and 5.181 Å at 90.0°, 90.0° and 90.0°), with a face of 7.159 × 7.243 Å at 60.4°. Hf and Zr fill alternate planes, which cross the film. Energies are on a 1×2 k-mesh that is shifted off Γ. Levels are on a 2×2 one with Γ, which can miss a band's edge, and so are HSE06's energies, as differences from r²SCAN+rVV10's. One-shot HSE06 is HSE06's energy and levels on r²SCAN+rVV10's orbitals, without self-consistency. There is no vibrational energy, substrate or electrode. The learned potential PET-MAD, with an electrostatic term of ours, relaxed 846 arrangements of a face on 1 cut of the crystal, with the inside held, and then 48 whole films. It also relaxed 2 starts made from the forms that like films take at another thickness or strain, in a smaller cell or in a like compound, or from its own with Hf and Zr exchanged. With steps from PET-MAD, r²SCAN+rVV10 relaxed 3 structures, and this is the lowest that keeps the phase. The others ended +0.17 and +0.21 eV from it. No larger cell was searched, and no other phase unless this film or a like one fell into it. Every atom was free, with no symmetry. The other functionals' values are single points on that structure and on its crystal's. By our own marks, a film keeps its phase if at most a twentieth of its middle layers' bonds break, as few are new, and as vectors they lie within 0.3 Å of the crystal's on average, and keep 40% of the differences between their lengths. A bond that moves by over 1.2 Å counts as broken.", "known_errors": ["We have no measured energy for this sort of ending.", "The crystals' ionisation energies in HSE06, one-shot or self-consistent, against 9 from photoemission on oxides and GaN: 7% off on average (our mark is 10%), and 3 are too large in size; the changes between them are 71% off (mark 50%), and 24 of 27 go the right way. This missed our marks.", "A search with twice the effort, from another seed, found a lower form, by over 0.02 J/m², in 3 of 34 films with an ending or moved ions that keep their phase. The largest gain was 0.09 J/m², or 8% of their mean surface energy.", "The records give the forms so found, but a film with no such start may have missed as much.", "With hydrogen on the faces, the levels depend on which of several nearly tied arrangements is lowest. In 33 of our first 94 watered films with several forms, those within 0.1 eV of each other differed by over 0.5 eV in the vacuum's step, and by up to 1.9 eV, or 30% of an ionisation energy.", "In PBEsol, Quantum ESPRESSO's energies for each area differ from VASP's by 1.1% on average, in 82 of our bare films.", "On average over the 306 of our bare Hf0.5Zr0.5O2 films that had both, one-shot HSE06 differs from self-consistent HSE06 by 0.2% in the energy for each area, +0.05 eV (+0.6%) in the ionisation energy and +0.13 eV (+2.4%) in the gap."], "doubts": ["Some of these results are doubtful; see the notes after them."], "thickness_at_the_crystal's_density_nm": 1.47, "r²SCAN+rVV10_phase": "Of the 64 bonds that its middle has as cut, it has broken 0, and it has made 0 new. As vectors they lie 0.06 Å from the crystal's, and have 96% of the differences between their lengths. The coordination there is 6.8. So it keeps its phase.", "energies": {"about": "The film's energy over that of its crystal and the gases, for the area of its two faces, so it's their mean. The cell takes up 2 HCl, as free molecules at 0 K.", "surface_energy_J_per_m2": {"r²SCAN+rVV10": 0.743, "r²SCAN": 0.56, "PBEsol": 0.534, "LDA": 0.657, "one-shot HSE06": 0.492, "spread_as_percent_of_the_main_value": 34}, "the_compound's_usual_phase": "monoclinic (P2₁/c)", "the_film's_energy_over_that_phase's_crystal_and_the_gases_meV_per_cation": {"r²SCAN+rVV10": 303.9, "r²SCAN": 271.7, "PBEsol": 257.0, "LDA": 269.5, "one-shot HSE06": 264.3}, "its_own_crystal's_part_of_that_meV_per_cation": {"r²SCAN+rVV10": 94.9, "r²SCAN": 114.1, "PBEsol": 106.6, "LDA": 84.7, "one-shot HSE06": 125.9}, "coverage": "2.22 × (HCl taken up) per nm²", "energy_of_the_change_from_the_bare_film_eV": {"for": "each (HCl taken up)", "r²SCAN+rVV10": -2.151, "r²SCAN": -2.015, "PBEsol": -1.921, "LDA": -2.214, "one-shot HSE06": -1.936, "methods_agree_on_the_sign": "yes"}}, "r²SCAN+rVV10_stress": {"about": "The film's stress beyond its crystal's, as the mean of its two faces. It's positive where a face would shrink, and x is along the cell's first axis.", "surface_stress_N_per_m": {"xx": 2.55, "yy": 3.79, "xy": 0.16}}, "levels_eV": {"the_top's_vacuum_over_the_bottom's": {"r²SCAN+rVV10": 0.01, "r²SCAN": 0.01, "PBEsol": 0.02, "LDA": 0.02}, "about_the_edges": "Against the vacuum beside each face. The film's own edges are its last filled and first empty levels, wherever in the film they lie. The crystal's edges are those of the bulk, placed by the mean potential at the middle layers' cations, so they leave out surface states and confinement.", "the_film's_own_edges": {"r²SCAN+rVV10": {"top": {"ionisation_energy": 7.64, "electron_affinity": 3.24}, "bottom": {"ionisation_energy": 7.62, "electron_affinity": 3.23}, "gap": 4.4}, "one-shot HSE06": {"top": {"ionisation_energy": 8.33, "electron_affinity": 2.75}, "bottom": {"ionisation_energy": 8.32, "electron_affinity": 2.74}, "gap": 5.57}}, "the_crystal's_edges": {"r²SCAN+rVV10": {"top": {"ionisation_energy": 8.15, "electron_affinity": 3.32}, "bottom": {"ionisation_energy": 8.13, "electron_affinity": 3.31}, "gap": 4.82}, "one-shot HSE06": {"top": {"ionisation_energy": 8.85, "electron_affinity": 2.82}, "bottom": {"ionisation_energy": 8.83, "electron_affinity": 2.8}, "gap": 6.03}}, "change_in_the_crystal's_ionisation_energy_from_the_bare_film_as_the_faces'_mean": {"r²SCAN+rVV10": 0.5, "one-shot HSE06": 0.5, "methods_agree_on_the_sign": "yes"}}, "r²SCAN+rVV10_structure": {"about": "Coordinations are Hoppe's effective ones, with their weighted bond lengths. An anion's charge is Bader's, with its hydrogens'. A face's anions are those down to 1.2 Å under its outer layer of cations.", "space_group_within_0.05_A": "P1", "its_cut_leaves_two_like_faces": true, "the_crystal": {"coordination": 6.7, "bond_A": 2.15, "bader_charge_e": 2.68, "anions": ["8 O on 4 cations at 2.22 Å, -1.34 e"]}, "layers_of_cations_from_the_top": {"coordination": [5.9, 6.8, 6.8, 6.7, 5.9], "bond_A": [2.148, 2.151, 2.154, 2.15, 2.15], "bader_charge_e": [2.66, 2.68, 2.68, 2.68, 2.66]}, "spacings_between_them_A": [2.934, 2.945, 2.945, 2.944], "their_changes_from_the_crystal's_percent": [-0.4, 0.0, 0.0, 0.0], "each_face's_anions_and_any_foreign_ones_inside": {"top": ["1 Cl on 1 cation at 2.43 Å, -0.67 e", "4 O on 3 cations at 2.16 Å, -1.33 e", "3 O on 4 cations at 2.21 Å, -1.33 e", "1 OH on 2 cations at 2.23 Å, -0.72 e"], "bottom": ["1 Cl on 1 cation at 2.44 Å, -0.67 e", "5 O on 3 cations at 2.15 Å, -1.32 e", "2 O on 4 cations at 2.21 Å, -1.34 e", "1 OH on 2 cations at 2.28 Å, -0.72 e"]}, "cell_A": [[7.159, 0.0, 0.0], [3.58, 6.297, 0.0], [0.0, 0.0, 31.0]], "fractional_positions": {"Cl": "0.2634 0.4223 0.7741; 0.1190 0.2413 0.2259", "H": "0.9248 0.6085 0.7543; 0.9715 0.0226 0.2458", "O": "0.8484 0.6483 0.7270; 0.4543 0.6149 0.7131; 0.9643 0.0767 0.7105; 0.4604 0.0660 0.7088; 0.0976 0.3215 0.6712; 0.6076 0.2746 0.6708; 0.1150 0.7107 0.6663; 0.6527 0.7302 0.6592; 0.2591 0.9490 0.6272; 0.7847 0.9524 0.6220; 0.8032 0.3841 0.6176; 0.3054 0.3974 0.6120; 0.4433 0.6203 0.5771; 0.9394 0.6111 0.5769; 0.4695 0.0487 0.5688; 0.9814 0.0491 0.5673; 0.1172 0.2762 0.5299; 0.6080 0.2760 0.5289; 0.1443 0.7089 0.5214; 0.6408 0.7180 0.5195; 0.7818 0.9396 0.4828; 0.2751 0.9415 0.4818; 0.8177 0.3701 0.4732; 0.3114 0.3751 0.4726; 0.4618 0.6017 0.4348; 0.9419 0.5986 0.4337; 0.4847 0.0329 0.4267; 0.9722 0.0447 0.4246; 0.1246 0.2564 0.3902; 0.6057 0.2714 0.3849; 0.1633 0.6929 0.3809; 0.6406 0.7025 0.3752; 0.8177 0.9257 0.3431; 0.2525 0.9350 0.3365; 0.8375 0.3369 0.3316; 0.3015 0.3772 0.3305; 0.9448 0.5923 0.2933; 0.4614 0.5774 0.2917; 0.4994 0.0279 0.2900; 0.9476 0.0045 0.2758", "Hf": "0.3077 0.4144 0.6962; 0.7788 0.4331 0.6868; 0.1236 0.7469 0.5980; 0.6252 0.7519 0.5944; 0.9620 0.0760 0.5019; 0.4594 0.0746 0.5011; 0.2960 0.3966 0.4073; 0.8005 0.3983 0.4056; 0.1362 0.7184 0.3149; 0.6312 0.7239 0.3106", "Zr": "0.2870 0.9204 0.6924; 0.7821 0.9318 0.6882; 0.1254 0.2523 0.5977; 0.6218 0.2523 0.5948; 0.9628 0.5726 0.5016; 0.4599 0.5785 0.5006; 0.8001 0.8985 0.4080; 0.2927 0.9050 0.4042; 0.6316 0.2204 0.3152; 0.1413 0.2330 0.3045"}}, "notes_on_the_results": {"doubts": ["The bare film that its change counts from is only metastable, 0.03 J/m² over one that has left the phase, in r²SCAN+rVV10."]}, "run_times": ["a crystal's r²SCAN+rVV10 relaxation in VASP, with steps from PET-MAD, 2 runs (12 atoms): 246 to 255 s each on 16 vCPUs (AMD EPYC).", "a search of the faces with the learned potential PET-MAD, 5 runs (60 to 64 atoms): 301 to 736 s each on 16 vCPUs (AMD EPYC, Intel Xeon).", "a film's r²SCAN+rVV10 relaxation in VASP, with steps from PET-MAD, 9 runs (60 to 64 atoms): 713 to 1,944 s each on 16 vCPUs (AMD EPYC, Intel Xeon).", "relaxations with the learned potential PET-MAD, 3 runs (60 to 64 atoms): 50 to 79 s each on 8 vCPUs (AMD EPYC, Intel Xeon).", "a film's single points in VASP, in r²SCAN+rVV10, r²SCAN, PBEsol and the LDA, with Bader's charges by critic2, 2 runs (60 to 64 atoms): 989 to 1,184 s each on 16 vCPUs (AMD EPYC).", "a film's one-shot HSE06 single point in VASP, after one in r²SCAN+rVV10, 2 runs (60 to 64 atoms): 1,426 to 1,530 s each on 16 vCPUs (AMD EPYC).", "a crystal's single points in VASP, in r²SCAN+rVV10, r²SCAN, PBEsol and the LDA, with Bader's charges by critic2 (12 atoms): 261 s on 8 vCPUs (AMD EPYC).", "a crystal's one-shot HSE06 single point in VASP, after one in r²SCAN+rVV10, 3 runs (12 atoms): 203 to 313 s each on 8 vCPUs (AMD EPYC).", "a crystal's single points in VASP, in r²SCAN+rVV10, r²SCAN, PBEsol and the LDA, with Bader's charges by critic2, 2 runs (12 atoms): 192 to 322 s each on 16 vCPUs (AMD EPYC).", "a molecule's r²SCAN+rVV10 relaxation in VASP, and its single points in the other functionals (2 atoms): 239 s on 16 vCPUs (AMD EPYC)."]}